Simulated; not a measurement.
{"formula": "V2Ni5Pt5", "space_group": "C2/m", "property": "orbital make-up of the electronic states", "method": {"name": "r²SCAN, with Löwdin's projections of the states", "program": "our DFT code", "known_error": "In our tests on 61 crystals, our DFT code and VASP agreed within 0.05 eV on a centre and 1 point on a share nine times in ten, but another choice of orbitals often changes a share by 10 to 60% of itself, and typically moves a centre by 0.1 eV, or by 0.3 for an early metal's d and 0.7 for a metal's p."}, "notes": ["Our DFT code projects the states on free atoms' orbitals, made orthogonal by Löwdin's method, and our own script averages over energy, so counts and shares are approximate.", "A shell's centre is the mean energy of the middle 80% of its filled states, over all its element's atoms, and its marks are the means around their 10% and 90% points. Its count includes its share of the bonds, so a formally empty shell has one too.", "Energies are from the Fermi level, and states are counted down to −12 eV, or −17 for V 3d. A shell may have gaps between its marks, so its centre is a mean and needn't be a level. Weight in a distant band can pull a mark far out, and the centre too.", "Densities of states are of both spins, and are converged to about 5%, except beside narrow peaks and in dips. Those at the Fermi level are averaged over about 0.1 eV, so beside a steep edge they take in its tail.", "The rest of the states lies in shells that aren't named, such as most elements' outer s, or in no orbital, as between the atoms. Most metals' empty p shells aren't projected on, so their neighbours' counts and shares take in part of that weight.", "These states are calculated without spin–orbit coupling, which would split Pt 5d.", "The remaining notes are on the crystal's structure and ground state.", "r²SCAN can give a metal moments that are too large, or that the real one lacks, and can choose the wrong order."], "values": {"filled_shells": {"V 3d": {"electrons_per_atom": 3.8, "centre_eV": -2.69, "lower_mark_eV": -5.9, "upper_mark_eV": -0.5}, "Ni 3d": {"electrons_per_atom": 8.8, "centre_eV": -1.95, "lower_mark_eV": -4.1, "upper_mark_eV": -0.7}, "Pt 5d": {"electrons_per_atom": 8.9, "centre_eV": -4.23, "lower_mark_eV": -6.3, "upper_mark_eV": -1.4}}, "states_at_the_fermi_level_per_eV_per_atom": 0.9, "mean_states_per_eV_per_atom_in_ranges_from_the_fermi_level": {"−1.5 to 0 eV": 1.36, "−0.3 to 0 eV": 0.79, "0 to 0.3 eV": 1.06, "0 to 1.5 eV": 1.02}, "shares_at_the_fermi_level_percent": {"Ni 3d": 48, "V 3d": 22, "Pt 5d": 21, "the rest": 8}, "states_at_the_fermi_level_per_eV_per_atom_of_its_element": {"V 3d": 1.18, "Ni 3d": 1.05, "Pt 5d": 0.46}}, "structure": {"cell": {"a": 11.291, "b": 3.628, "c": 8.452, "beta": 116.1}, "sites": [["V", "4i", 0.0871, 0, 0.7537], ["Ni", "2a", 0, 0, 0], ["Ni", "4i", 0.1692, 0, 0.5044], ["Ni", "4i", 0.2613, 0, 0.2617], ["Pt", "2d", 0, 0.5, 0.5], ["Pt", "4i", 0.336, 0, 0.0003], ["Pt", "4i", 0.4124, 0, 0.7436]], "relaxed_in": "r²SCAN", "starting_structure": "a calculated one from the Alexandria database"}, "ground_state": {"method": "r²SCAN", "program": "our DFT code", "energy_above_hull_meV_per_atom": 51, "magnetic_order": "ferrimagnetic"}, "notes_on_the_results": {"notes": ["Within 1.5 eV of the Fermi level the density of states, per eV and atom and averaged over about 0.1 eV, is highest (1.97) at −1.30 eV. Within 1.5 eV of the Fermi level it is lowest (0.63) at the upper end of that range."]}, "run_times": {"this_property": ["Our DFT code, r²SCAN single point with density of states (12 atoms, 11×11×11 k-mesh, 20×20×20 k-mesh for the density of states, spin-polarised): 6.9 min on 16 vCPUs (AMD EPYC)."]}}